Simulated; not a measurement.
{"material": "amorphous B₄₅N₄₅C₁₀ at 1.925 g/cm³", "nominal_atomic_percent": {"B": 45.0, "C": 10.0, "N": 45.0}, "how_its_cells_were_made": "Learned potentials (NEPs) cooled 6 melts of about 100 atoms (starting temperature 4100 to 4700 K) at 9.1 to 38 K/ps, at the stated density. Of several coolings of each, the amorphous one of lowest energy was annealed by the learned potential PET-MAD. The amorphous ones were 6 from NEP89. VASP, in r²SCAN+rVV10 without spin, then relaxed each glass's atoms at 0 K. Springs hindered gas molecules from forming while it was hot. The density is an input. So fast a quench leaves far more dangling bonds than a real film has, and the composition may really crystallise or unmix.", "cell": "Number 3 of 6. One cell's values scatter about the glass's.", "atoms_in_the_cell": {"B": 45, "C": 10, "N": 45}, "structure": {"method": "A learned potential's quench, last relaxed in r²SCAN+rVV10 by our DFT code.", "cubic_cell_side_angstrom": 10.218, "positions_angstrom": {"B": [[9.75, 7.78, 4.33], [6.0, 7.16, 0.51], [2.06, 2.04, 9.97], [8.14, 9.63, 4.66], [2.24, 2.06, 4.16], [3.42, 6.87, 2.73], [7.77, 9.56, 9.03], [8.63, 3.51, 7.05], [5.94, 1.56, 2.0], [1.41, 6.2, 4.44], [3.75, 1.79, 6.02], [4.63, 7.04, 6.03], [5.36, 9.62, 10.05], [2.99, 4.66, 4.67], [4.03, 1.23, 8.61], [9.62, 9.16, 2.46], [7.21, 9.93, 6.81], [2.83, 9.94, 0.12], [0.74, 8.86, 1.01], [2.06, 5.03, 0.79], [4.88, 2.09, 3.9], [8.51, 7.73, 0.43], [9.74, 2.3, 0.15], [0.11, 6.52, 6.48], [5.56, 1.66, 6.2], [10.01, 6.71, 2.26], [1.77, 3.31, 2.7], [4.28, 4.62, 6.89], [6.13, 4.02, 2.68], [3.68, 8.53, 4.31], [0.45, 3.24, 8.39], [2.16, 7.15, 0.36], [6.76, 5.19, 7.0], [10.01, 4.29, 1.63], [0.79, 5.77, 8.72], [3.54, 0.03, 4.45], [4.87, 9.02, 2.02], [8.82, 1.34, 8.34], [7.52, 1.04, 0.16], [7.82, 3.12, 1.37], [9.18, 7.76, 8.1], [1.73, 4.8, 6.66], [4.02, 5.6, 0.52], [1.33, 0.87, 1.87], [7.89, 5.62, 1.5]], "C": [[5.54, 5.36, 8.96], [5.41, 5.55, 6.12], [4.55, 4.4, 8.38], [8.86, 8.2, 6.59], [3.01, 6.17, 4.13], [3.69, 3.71, 9.27], [5.33, 8.14, 6.75], [5.62, 5.22, 4.82], [5.13, 0.27, 2.39], [6.73, 0.76, 5.78]], "N": [[5.23, 6.02, 10.16], [3.36, 4.39, 0.22], [5.29, 8.42, 0.71], [4.05, 8.15, 2.93], [4.49, 1.42, 7.25], [1.48, 1.88, 2.88], [0.79, 2.6, 9.66], [3.05, 6.39, 1.36], [8.53, 8.33, 9.29], [2.5, 3.53, 3.93], [1.12, 4.48, 7.97], [8.84, 1.36, 9.79], [9.48, 2.61, 7.7], [7.32, 0.63, 4.59], [9.31, 5.53, 1.84], [7.42, 6.89, 0.92], [3.03, 4.43, 6.17], [2.14, 0.9, 0.65], [6.0, 8.97, 7.31], [5.54, 2.73, 2.82], [10.17, 6.68, 7.94], [0.43, 6.92, 3.56], [6.74, 10.16, 9.89], [6.63, 5.66, 8.34], [4.82, 2.5, 5.29], [9.26, 3.16, 1.19], [1.01, 5.7, 5.77], [3.25, 2.4, 9.18], [1.4, 6.06, 10.02], [2.7, 1.16, 5.19], [5.84, 5.04, 3.68], [9.04, 8.92, 3.73], [1.99, 8.63, 0.34], [9.72, 7.94, 1.4], [7.08, 1.89, 1.2], [7.82, 4.37, 6.54], [8.06, 9.05, 5.99], [4.09, 0.0, 9.53], [7.14, 4.36, 1.71], [1.24, 4.28, 1.76], [9.65, 7.51, 5.73], [0.42, 9.96, 1.87], [3.51, 7.26, 5.1], [8.09, 0.23, 7.9], [4.4, 0.73, 3.53]]}}, "density": {"method": "It's an input.", "g_per_cm3": 1.93}, "pressure": {"method": "The static pressure at that density, in r²SCAN+rVV10 by our DFT code.", "known_error": "It was within 1.5 GPa of VASP's in 19 films. It depends on the quench, and isn't a prediction of a deposited film's stress.", "gpa": -4.0}, "thermal_conductivity": {"method": "Calculated by the harmonic theory of Allen and Feldman, in r²SCAN+rVV10 without spin, by our plane-wave PAW DFT code. That relaxed the cell's atoms again at its volume, to 0.003 eV/Å, and found its force constants by perturbation theory, at 500 eV and the k-point (¼, ¼, ¼). They were interpolated to 4×4×4 wavevectors. The long-ranged forces of the Born charges are left out in this cell, where the filled and empty levels at that k-point, which may be a defect's, lie within 0.5 eV, and the levels there are smeared by 0.05 eV. A mode's diffusivity sums its couplings to the others by the heat flux, and we gave that sum's delta function a Gaussian's standard deviation of 2.4 meV, which is four spacings of the lower half of the modes. The modes have Bose–Einstein statistics, and the structure is frozen at every temperature. Anharmonicity, the long free paths of sound waves, any electrons' heat and a film's interfaces are left out.", "known_error": "It failed its check, and can read far too low. For 17 films of silicon nitride, silicon and carbon at room temperature, it gave a median 0.7 of the measured value, and 0.4 to 1.0 for eight in ten. It told them apart no better than one constant does. Hydrogenated silicon came out at a third of the measured value, and a bulk diamond-like carbon at under a tenth. Three carbon films read 0.8 to 1.5 at room temperature, and 0.4 to 0.9 at 100 K.", "at_300_k_w_per_m_k": 1.24, "along_x_y_and_z_at_300_k_w_per_m_k": [1.11, 1.38, 1.24], "by_temperature_w_per_m_k": {"100 K": 0.369, "150 K": 0.616, "200 K": 0.853, "250 K": 1.06, "300 K": 1.24, "400 K": 1.52, "500 K": 1.71, "600 K": 1.83}}, "run_times": ["r²SCAN+rVV10 relaxation, perturbation theory and Allen–Feldman sums in our DFT code (100 atoms): 406 s on 16 vCPUs (AMD EPYC)."]}